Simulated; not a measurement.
{"formula": "Li3NbO4", "space_group": "I-43m", "property": "point defect", "of": {"defect": "interstitial Li"}, "method": {"name": "DD-RSH-CAM supercell at one k-point, with the atoms relaxed from where r²SCAN left them after a search in PBEsol, and corrected for its size, with r²SCAN's changes of energy in a larger supercell of 256 atoms", "program": "VASP 6.6.1, with our DFT code for the band gap and the permittivities, and pydefect 0.10.1 for the correction", "known_error": "This sort of defect wasn't checked systematically, but donors' levels deeper than 0.1 eV were 0.4 eV from measured ones on average, and anion vacancies' 0.2 eV; those tests had no larger supercell and no relaxation in the hybrid."}, "notes": ["VASP then relaxed the perfect cell and four of the defect's structures in DD-RSH-CAM, on the same lattice. The perfect cell's atoms moved by up to 0.04 Å, which gained 0.83 eV, and the defect's structures were given the same moves beforehand. The valence-band top is the perfect cell's highest level, moved by r²SCAN's step from its k-point to the true top. The gap of 7.37 eV is DD-RSH-CAM's by our DFT code on r²SCAN's structure, plus the 0.30 eV by which relaxing widened it at the cell's k-point. DD-RSH-CAM's share of exact exchange falls from 100% at short range to 27% at long range, which is the inverse of the crystal's electronic permittivity, and is half way between at 0.3 Å. Where a band edge is made of d levels whose shell isn't full, DD-RSH-CAM's gap can be far too wide: by 1 to 3 eV in the monoxides from MnO to NiO (Liu et al., 2020, J. Phys.: Condens. Matter 32, 015502). In our tests it is 0.7 eV too wide in TiO₂, whose shell is empty, and in LiCoO₂, whose cobalt has no moment, it is 6.5 eV where HSE06 gives 4.2.", "A charge more negative than 0 would be unusual for this defect, and isn't counted.", "Only its likeliest places were calculated, so a lower one may have been missed. Only the nearest neighbours are listed, so longer bonds may be left out.", "The remaining notes are on the crystal's structure and ground state.", "In a wide-gap oxide of Ti, V, Nb, Ta, Mo or W, the gap in r²SCAN is typically 0 to 15% below the measured edge of absorption, by our tests."], "caution": "Some of these results are doubtful; see the notes after them.", "structure": {"cell": {"a": 8.397}, "sites": [["Li", "24g", 0.1211, 0.1211, 0.3937], ["Nb", "8c", 0.3594, 0.3594, 0.3594], ["O", "8c", 0.1134, 0.1134, 0.1134], ["O", "24g", 0.123, 0.123, 0.6372]], "relaxed_in": "r²SCAN", "starting_structure": "a measured one from the Crystallography Open Database"}, "values": {"host_band_gap_eV": 7.37, "stable_charges": [1, 0], "further_charges_may_be_stable": true, "transition_levels": [{"charges": "+1/0", "above_valence_band_eV": 5.83, "below_conduction_band_eV": 1.54}], "capture_of_a_carrier": {"charge_before": 0, "captures": "hole", "zero_phonon_line_eV": 5.83, "relaxation_energy_eV": 1.24, "mean_phonon_energy_meV": 82, "huang_rhys_factor": 15.2, "classical_barrier_to_nonradiative_capture_eV": 4.24, "emission_peak_if_radiative_eV": 4.59, "emission_width_at_300_K_eV": 0.78}}, "ground_state": {"method": "r²SCAN", "program": "our DFT code", "energy_above_hull_meV_per_atom": 0, "magnetic_order": "none"}, "notes_on_the_results": {"notes": ["Charges from +1 to −1 were calculated, in a supercell of 128 atoms whose images lie 11.9 Å apart. There, at one mean-value k-point, away from Γ, VASP relaxed 18 defect structures with PBEsol, and then, with r²SCAN, the best at each charge that the defect held. A relaxation stops, often at its first step in the second functional, once it is predicted to gain under 4 meV more in the first or 8 meV in the second, and that gain is counted. One that runs out of steps may have up to 50 meV left. The size correction (after Kumagai and Oba) uses a static permittivity of 17.3.", "With r²SCAN, VASP also relaxed the states that are stable or nearly so in a larger supercell, of 256 atoms whose images lie 14.5 Å apart, and corrected them likewise. That changed their energies by −0.02 eV at +1, −0.03 eV at 0 and +0.07 eV at −1. DD-RSH-CAM wasn't run in that cell, and its energies at those charges are given the same changes.", "As the Fermi level rises through the gap, the defect's charge seems to go from +1 to 0, then −1. (+1/0) lies 5.83 eV above the valence-band top and 1.54 eV below the conduction-band bottom. (0/−1) isn't settled, and came out 6.32 eV above the valence-band top and 1.05 eV below the conduction-band bottom.", "Counting from the valence-band top, the study from r²SCAN's energies, in HSE06's gap of 5.5 eV, has (+1/0) at 4.58 eV. That puts (+1/0) 0.94 eV below HSE06's conduction-band bottom. That study's energy at a charge of 0 isn't plain r²SCAN's, whose self-interaction tends to spread a carrier. The trapped electron's energy is taken from its orbital, as calculated in the same structure without that carrier.", "At a charge of +1, it has 4 O at 1.85 Å and 4 Li at 2.14 Å. At a charge of 0, with one unpaired electron and 82% of the atoms' spin on one Nb, it has 4 O at 1.81 to 1.88 Å and 4 Li at 2.10 to 2.14 Å. At a charge of −1, it has 4 O at 1.76 to 1.89 Å and 3 Li at 2.10 to 2.14 Å.", "The defect's own relaxation in DD-RSH-CAM gained 0.03 eV at +1, 0.12 eV at 0 and 0.08 eV at −1. With self-interaction taken out, the study in r²SCAN traps an electron 0.94 eV from the conduction-band bottom, at a charge of 0. Methods can differ by half an eV or more on such a carrier, even on one structure.", "At a charge of 0 the defect can capture a hole from the valence-band top, which frees 5.83 eV. The atoms then move, by 1.6 amu^½ Å in mass-weighted distance, and give 1.24 eV to phonons, so the emission peaks at 4.59 eV. Of that relaxation, 0.33 eV is the correction for the cell's size, mostly for the ions' polarisation beyond it. The motion and its forces are only those within the cell. By the forces that set off that motion, the phonons' mean energy is 82 meV, and so the Huang–Rhys factor is 15. That makes the band 0.75 eV wide at half its height in the cold, and 0.78 eV at 300 K. The two states' parabolas cross 4.2 eV up, which is the classical barrier to capture without light. Any error in DD-RSH-CAM's gap passes into these energies. Stiff modes rule the phonons' mean energy, so the Huang–Rhys factor is a lower bound. This hybrid's light wasn't checked against measurement.", "At a charge of −1 the defect has more electrons than its kind usually holds. The extra electrons may be trapped on the host's atoms beside it, and no run shows whether they would be lower if trapped far away.", "No starting structure put a second electron into the first one's distortion, so a state with two may lie lower than any here, which would deepen its level or add one."]}, "run_times": {"this_property": ["Our DFT code, r²SCAN DFPT permittivity and Born charges with their ground state (32 atoms, 32 k-points, further k-points of its own for the field's response): 14 s on 16 vCPUs (AMD EPYC).", "Our DFT code, RPA@r²SCAN dielectric matrix at one q-point with its ground state (32 atoms, 2 k-points, 1,235 empty bands, 150 eV screening cutoff): 16 s on 16 vCPUs (AMD EPYC).", "Our DFT code, DD-RSH-CAM single point (32 atoms, 3×3×3 k-mesh): 17 s on 16 vCPUs (AMD EPYC 9R45).", "Our DFT code, DD-RSH-CAM's screened stand-in single point with band energies (32 atoms, 3×3×3 k-mesh, bands at 3 k-points): 40 s on 16 vCPUs (AMD EPYC 9R45).", "Our DFT code, r²SCAN single point (32 atoms, 32 k-points): 11 s on 4 vCPUs (AMD EPYC).", "Our DFT code, HSE06 single point with band energies (32 atoms, 3×3×3 k-mesh, bands at 3 k-points): 59 s on 16 vCPUs (AMD EPYC).", "Our DFT code, r²SCAN single point with band energies (32 atoms, 4×4×4 k-mesh, bands at 4 k-points): 7 s on 4 vCPUs (AMD EPYC).", "Our DFT code, r²SCAN DFPT Γ-point phonons, permittivity and Born charges with their ground state (32 atoms, 32 k-points, further k-points of its own for the field's response): 29 s on 16 vCPUs (AMD EPYC).", "pydefect, finite-size charge corrections, 28 runs: 2 to 5 s each on 4 vCPUs (AMD EPYC), summing to 69 s.", "Its runs, timed or not, include those on the perfect crystal, and the semilocal search for the defect's structures."]}}